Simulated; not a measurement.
{"formula": "In2Bi", "space_group": "Immm", "property": "plasma frequency and Fermi velocity", "method": {"name": "r²SCAN+rVV10", "program": "The DFT code and BoltzTraP2 26.3.1", "known_error": "In our tests on 28 metals, its plasma frequencies missed the measured ones by 13% in the median and were mostly too high, most of all in the magnets Fe and FeSn, at 1.7 and 2.6 times the measured."}, "notes": ["BoltzTraP2 interpolated the bands from 8183 irreducible k-points. The sums over the Fermi surface are at 300 K, without spin–orbit coupling. The plasma frequency is Drude's, unscreened. All electrons are taken to have one mean free path λ, which isn't calculated. Correlations that make electrons heavier are left out."], "structure": {"cell": {"a": 3.18, "b": 4.141, "c": 13.095}, "sites": [["In", "4i", 0, 0, 0.322], ["Bi", "2b", 0, 0.5, 0.5]], "relaxed_in": "r²SCAN+rVV10", "starting_structure": "a calculated one from the Alexandria database"}, "values": {"plasma_frequency_eV": 8.45, "rms_fermi_velocity_1e5_m_per_s": 12.4, "resistivity_times_mean_free_path_1e-16_ohm_m2": 9.31, "lowest_plasma_frequency_eV": 6.64, "highest_plasma_frequency_eV": 9.45, "resistivity_times_mean_free_path_along_best_axis_1e-16_ohm_m2": 7.82, "resistivity_times_mean_free_path_along_worst_axis_1e-16_ohm_m2": 14.9}, "ground_state": {"method": "r²SCAN+rVV10", "program": "dft", "energy_above_hull_meV_per_atom": 44, "magnetic_order": "none"}, "notes_on_the_results": {"notes": ["The plasma frequency is 9.45 eV along a, 8.98 along b and 6.64 along c, with a root mean square of 8.45. On their own k-mesh, these sums have 0.51 states per eV and atom at the Fermi level.", "The resistivity times λ is 7.82 × 10⁻¹⁶ Ω m² along b, 7.87 along a and 14.9 along c, with a harmonic mean of 9.31.", "The remaining notes are on the crystal's structure and ground state.", "The crystal's relaxation began in space group P2/c with 6 atoms in the primitive cell, and ended within 0.03 Å of the higher symmetry of space group Immm."]}, "run_times": {"this_property": ["r²SCAN+rVV10 single point with band energies, 6 runs (3 atoms, 480 k-points): from 7 s (bands at 484 k-points) to 25 s (bands at 320 k-points) on 4 vCPUs, summing to 1.8 min.", "r²SCAN+rVV10 single point with band energies, 4 runs (3 atoms, 480 k-points): from 5 s (bands at 1,129 k-points) to 15 s (bands at 4,091 k-points) on 16 vCPUs (AMD EPYC), summing to 43 s.", "BoltzTraP2, band interpolation and Boltzmann transport, 4 runs (3 atoms, 5 bands): from 8 s (484 irreducible k-points) to 38 s (2,856 irreducible k-points) on 4 vCPUs (AMD EPYC), summing to 66 s.", "BoltzTraP2, band interpolation and Boltzmann transport (3 atoms, 5 bands, 8,183 irreducible k-points): 3.8 min on 32 vCPUs (AMD EPYC).", "Together these used 2.4 vCPU-hours."]}}